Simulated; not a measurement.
{"formula": "Li2O", "space_group": "Fm-3m", "property": "the elastic constants, and the bulk, shear and Young's moduli", "method": {"name": "small strains, starting from the crystal as relaxed in optB86b-vdW", "program": "VASP 6.6.1", "run_in": "optB86b-vdW", "as_run": ["VASP strained the relaxed crystal, in optB86b-vdW."], "in_general": "The cell is strained slightly along each independent direction, its atoms are relaxed, and the elastic constants are read from the stresses, in the ground state's own method and magnetic order. The moduli are Hill's means for a dense polycrystal at 0 K. They say how a perfect crystal gives at first, and nothing of when it yields or breaks. Our DFT code, VASP or ABINIT gives the forces and stresses, and our own scripts fit the constants to them. Outside our DFT code they also relax the atoms, and they correct VASP's stress for its cutoff."}, "notes": ["VASP strained the relaxed crystal, in optB86b-vdW."], "values": {"bulk_modulus_in_GPa": 82, "shear_modulus_in_GPa": 72, "Young's_modulus_in_GPa": 166}, "structure": {"cell": {"a": 4.604}, "sites": [["Li", "8c", 0.25, 0.25, 0.25], ["O", "4a", 0, 0, 0]], "relaxed_in": "optB86b-vdW", "starting_structure": "a measured one from the Crystallography Open Database"}, "notes_on_the_results": {"notes": ["Elastic constants in GPa (atoms relaxed under strains of about 1%): C₁₁ = 206, C₁₂ = 19.7, C₄₄ = 59.9.", "A polycrystal, by Hill's mean: bulk modulus 81.8 GPa, shear modulus 71.5 GPa, Young's modulus 166 GPa, Poisson's ratio 0.16."]}, "run_times": {"this_calculation": ["The learned potential PET-OMat, finite-difference Hessian to precondition DFT's relaxation, 2 runs (3 atoms): 10 s each on 4 vCPUs (AMD EPYC).", "VASP, optB86b-vdW relaxation in a fixed cell for the elastic constants, 2 runs (3 atoms, 9×9×9 k-mesh, 2 steps): 20 s each on 16 vCPUs (AMD EPYC).", "Together these used 12 vCPU-minutes."]}}